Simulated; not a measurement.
{"formula": "Rb4U3Si4O17", "space_group": "C2/m", "property": "effective masses", "method": {"name": "r²SCAN+U without spin–orbit coupling or phonons, as the bare bands' conductivity masses, averaged over each edge's carriers at 300 K", "program": "The DFT code and BoltzTraP2 26.3.1"}, "notes": ["A carrier's mass is the harmonic mean over directions.", "The distance to the next band is the least at one k-point, among the states within 0.1 eV of the edge.", "The moments are held in their order, which a real crystal may have lost at 300 K. Another order, even of nearly the same energy, can halve or double a heavy mass.", "Values are capped at 50 mₑ. A heavier mass is only rough, and the interpolation's noise can make it far too light.", "These masses can depend strongly on the U, and with the same U two codes differed by a quarter in one of our tests. Real carriers in such a crystal may hop as small polarons, which are left out.", "In reality an actinide's 5f bands are much changed by spin–orbit coupling and by correlation, which are left out, so the figures for any edge that is made of them are only a rough guide.", "The remaining notes are on the crystal's structure and ground state.", "The ground state's moments on uranium are the spins alone, without the orbital moments that spin–orbit coupling brings. The real moments on uranium, and their order, may be quite different, or they may vanish.", "In our tests on UO₂, CeO₂ and CeF₃, the gap in r²SCAN+U was about 1 to 3 eV too narrow (against the measured gaps in Chen and Kaltsoyannis, J. Phys. Chem. C 126, 11426, 2022; Lukens et al., Chemical Science, 2023; and Itoh et al., Journal of Luminescence, 2009).", "With spin–orbit coupling a gap in r²SCAN+U is usually too narrow, so it needn't be nearer the real one than the gap without.", "r²SCAN+U can choose the wrong magnetic order, or give one to a crystal that really has none."], "caution": "Some of these results are doubtful; see the notes after them.", "structure": {"cell": {"a": 11.516, "b": 7.557, "c": 11.747, "beta": 108.05}, "sites": [["Rb", "4i", 0.3042, 0, 0.4817], ["Rb", "4i", 0.345, 0, 0.0674], ["U", "2a", 0, 0, 0], ["U", "4i", 0.0554, 0, 0.6869], ["Si", "8j", 0.1578, 0.2951, 0.2365], ["O", "2c", 0, 0, 0.5], ["O", "4i", 0.1074, 0, 0.8667], ["O", "4i", 0.3932, 0, 0.7844], ["O", "8j", 0.0871, 0.2001, 0.3203], ["O", "8j", 0.1281, 0.2061, 0.1054], ["O", "8j", 0.197, 0.2024, 0.69]], "relaxed_in": "r²SCAN+U (U = 1 eV on uranium)", "starting_structure": "a guess, made by putting other elements into another crystal's structure, and relaxing or resizing it with learned potentials"}, "values": {"electron_mass_mₑ": "over 50", "electron_masses_by_direction_mₑ": {"along a": "over 50", "along b": "over 50", "normal to the ab plane": "over 50"}, "electron_density_of_states_mass_mₑ": 19, "effective_density_of_conduction_states_at_300_K_per_cm3": 2e+21, "distance_to_the_next_conduction_band_of_its_spin_eV": 0.0, "hole_mass_mₑ": "over 50", "hole_masses_by_direction_mₑ": {"along b": "over 50", "at 6° from [10−1]": "over 50", "at 7° from [101]": "over 50"}, "hole_density_of_states_mass_mₑ": 17, "effective_density_of_valence_states_at_300_K_per_cm3": 1.8e+21, "distance_to_the_next_valence_band_of_its_spin_eV": 0.33}, "ground_state": {"method": "r²SCAN+U", "program": "dft", "energy_above_hull_meV_per_atom": 11, "magnetic_order": "antiferromagnetic"}, "notes_on_the_results": {"notes": ["Electrons: 50 mₑ along a, 130 along b and 3500 normal to the ab plane, with a harmonic mean of 110. Their density-of-states mass, with all bands and valleys, is 18.7 mₑ. At the edge's own wavevector, the next band of its spin lies 0.01 eV higher. Among the states within 0.1 eV of the edge, that vertical distance falls to zero.", "Holes: 910 mₑ along b, 22000 at 6° from [10−1] and over 100000 at 7° from [101], with a harmonic mean of 2600. Their density-of-states mass, with all bands and valleys, is 17.3 mₑ. At the edge's own wavevector, the next band of its spin lies 0.34 eV lower. Among the states within 0.1 eV of the edge, that vertical distance falls to about 0.33 eV.", "The gap of these bands, 1.42 eV, is well under HSE06's, 2.50, so their edges may be other states than the real ones, or have other shapes.", "The magnetic cell is twice as large as the crystal's primitive cell. That folds the bands, so the next band can be the same one, brought from another wavevector.", "The remaining notes are on the crystal's structure and ground state.", "The ground state's band edges weren't searched for again with spin–orbit coupling, so its gap with that may be too wide."], "on_the_method": {"known_error": "We have no test on magnets or on bands as narrow as its electrons' and holes', whose masses depend strongly on the functional and the U, and whose real carriers often hop as small polarons."}}, "run_times": {"this_property": ["r²SCAN+U single point with band energies, 7 runs (56 atoms, 49 k-points, spin-polarised): from 4.9 min (bands at 1 k-point) to 18 min (bands at 160 k-points) on 16 vCPUs (Intel Xeon), summing to 71 min.", "BoltzTraP2, band interpolation and Boltzmann transport (56 atoms, 38 bands, 23 irreducible k-points): 6 s on 4 vCPUs (AMD EPYC).", "Together these used 19 vCPU-hours."]}}